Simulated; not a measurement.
{"formula": "Pd0.254Rh0.746", "space_group": "Fm-3m", "property": "random alloy", "of": {"alloy": "Pd1-xRhx", "x": 0.746}, "method": {"name": "r²SCAN on a special quasirandom cell of 63 atoms, at 0 K and without the entropy of mixing", "program": "The DFT code, and icet 4.0 for the arrangement", "known_error": "In our tests on eight alloys of two metals, the mixing energy missed the measured or fitted one by 17 meV per atom on average, and by 48 in Cu–Au."}, "notes": ["The cell's spins were started in the ferromagnetic order that was found for Pd. No other start was tried, so a lower state may exist, and a real alloy's spins may be disordered. The mixing energy is taken from each end member's own lowest state, which for Rh has no moments.", "The distances are means over each shared site's 12 nearest atoms.", "The formation energy is relative to fcc Rh and fcc Pd (ferromagnetic in r²SCAN, unlike the real metal; the moments lower it by about 10 meV per atom).", "Our list of phases has no other structure of this formula, so none was compared."], "structure": {"cell": {"a": 3.827}, "sites": [[{"Pd": 0.254, "Rh": 0.746}, "4a", 0, 0, 0]], "relaxed_in": "r²SCAN", "starting_structure": "one between the relaxed Pd and Rh, both begun in the structure of Pd, which is a measured one from the Crystallography Open Database"}, "values": {"mixing_energy_meV_per_atom": 60.4, "interaction_parameter_eV_per_shared_site": 0.319, "formation_energy_eV_per_atom": 0.06, "net_spin_moment_μB_per_atom": 0.0, "density_g_per_cm3": 12.3, "volume_Å3_per_atom": 14.01, "volume_above_vegards_law_percent": -0.1, "mean_nearest_neighbour_distances_Å": {"Pd–Pd": 2.72, "Pd–Rh": 2.72, "Rh–Rh": 2.69}}, "ground_state": {"method": "r²SCAN", "program": "dft", "energy_above_hull_meV_per_atom": 60}, "notes_on_the_results": {"notes": ["The mixing energy takes the end members on the cell's own k-points, and would be 60.1 meV per atom with them on their usual meshes. In our tests on small cells of metals, the k-points left errors of up to 4 meV per atom in the mixing energy.", "The cell ended with next to no moment.", "The structure is the supercell's average, in Pd's symmetry, and the atoms lie up to 0.07 Å from its sites. A learned potential took the relaxation's first steps, and DFT finished it."]}, "run_times": {"this_property": ["r²SCAN single point, 16 runs: from 1 s (1 atom, 15×15×15 k-mesh, light settings) to 2.9 min (1 atom, 7,560 k-points, spin-polarised) on 4 vCPUs, summing to 5.0 min.", "r²SCAN single point (63 atoms, 120 k-points): 20 min on 16 vCPUs (AMD EPYC).", "r²SCAN relaxation, 5 runs (1 atom): from 3 s (19×19×19 k-mesh, 4 steps) to 19 s (24×24×24 k-mesh, spin-polarised, 4 steps) on 4 vCPUs, summing to 45 s.", "r²SCAN relaxation, 2 runs (63 atoms, 48 k-points, spin-polarised, 4 steps): 69 to 95 min each on 16 vCPUs.", "r²SCAN single point with band energies, 2 runs (1 atom, bands at 413 k-points): 2 s (15×15×15 k-mesh) and 10 s (24×24×24 k-mesh, spin-polarised) on 4 vCPUs.", "The learned potential PET-MAD, first guess at the structure, which DFT may not use (1 atom): 13 s on 4 vCPUs (Intel Xeon).", "The learned potential PET-OMat, relaxations of the shaken end members, with the choice of their supercell (63 atoms): 31 s on 4 vCPUs (Intel Xeon).", "icet and the learned potential PET-OMat, search for a special quasirandom structure, and its relaxation to start DFT from (63 atoms): 21 s on 4 vCPUs (Intel Xeon).", "Together these used 50 vCPU-hours.", "Its runs, timed or not, include those on its pure end members."]}}